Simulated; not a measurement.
{"material": "amorphous Hf₅₃Al₃₆Sr₁₁ oxide", "family": "amorphous high-κ oxides", "design": {"base": "Hf", "second": "Al", "second_percent": 36, "third": "Sr", "third_percent": 11, "fourth": null, "fourth_percent": 0, "nitrogen": 0}, "nominal_atomic_percent": {"Al": 13.28, "Hf": 19.56, "O": 63.1, "Sr": 4.06}, "method": "The learned potential PET-MAD-S 1.6 cooled 6 melts of about 101 atoms (starting temperature 4100 to 4500 K) at 91 to 98 K/ps, with its pressure corrected to DFT's, to 45% of their starting temperature, and then to 300 K in a few ps. r²SCAN+rVV10 then relaxed each glass's atoms and volume at 0 K. Springs kept the hot anions from pairing. So fast a quench leaves more disorder than a real glass has, and the composition may really crystallise or unmix. VASP then calculated the cells in r²SCAN+rVV10 at one k-point, without spin. A cell counts as relaxed if no force is over 0.15 eV/Å. A learned potential proposes how the ions follow a strain or a field, and directions in which it slides are pinned. That can leave one cell's modulus a fifth too high. The moduli are Voigt's averages, an upper bound. Neighbours are counted within 1.32 times the cation's usual distance to its three nearest anions, and their means are over the cations. The mean bond length averages each kind of bond's median. The formation energy is from the elements' crystals and molecules, whose runs had their own cutoff and k-meshes, with no correction. The electrons' responses are plain r²SCAN's. The spectrum is of independent electrons on a finer mesh, with the empty bands raised by HSE06's shift. Tauc's line is fitted where α is 30,000 to 200,000 per cm, and no gap is given where it ends well below the cells' lowest transitions. The index is at 633 nm, from ε∞ in a finite field, with that spectrum's dispersion.", "check_against_measurements": {"summary": "Against measurements on dense films and bulk glasses of oxides and oxynitrides, this method's mean error, and its root-mean-square error in a change, were: density 1% low and 5% (45 cases); Young's modulus 18% low and 21% (29 cases); index 1% high and 3% (34 cases); dielectric constant κ 3% low and 37% (76 cases); Tauc gap 13% low and 23% (31 cases, and 1 with no value). Over amorphous materials of all sorts, they were 1% high and 2% for 50 bond lengths, and 1% high and 13% for 53 coordination numbers. No formation energy or thermal conductivity was compared.", "properties": {"density": {"bar": "met", "least_change_taken_as_resolved": "12%"}, "Young's modulus": {"bar": "missed, with an error in a change of 21% (23% among films), against a bar of 11% and 64% for predicting no change", "least_change_taken_as_resolved": "26%"}, "refractive index": {"bar": "missed, with an error in a change of 4.1% among films, against a bar of 3.5% and 19% for predicting no change", "least_change_taken_as_resolved": "7%"}, "dielectric constant κ": {"bar": "missed, with an error in a change of 37% (45% among films), against a bar of 15% and 90% for predicting no change", "least_change_taken_as_resolved": "57%"}, "Tauc gap": {"bar": "missed, with an error in a change of 23%, against a bar of 9% and 39% for predicting no change", "least_change_taken_as_resolved": "26%"}, "mean bond length": {"bar": "missed, with an error in a change of 2.7% among films, against a bar of 2% and 22% for predicting no change", "least_change_taken_as_resolved": "4%"}, "mean coordination number": {"bar": "missed, with an error in a change of 13% (15% among films), against a bar of 10% and 69% for predicting no change", "least_change_taken_as_resolved": "17%"}}}, "density_g_per_cm3": {"mean": 6.909, "standard_error": 0.089, "cells": 6}, "youngs_modulus_gpa": {"mean": 123.595, "standard_error": 5.329, "cells": 6}, "refractive_index": {"mean": 1.911, "standard_error": 0.014, "cells": 4}, "static_dielectric_constant": {"mean": 14.562, "standard_error": 0.456, "cells": 4}, "tauc_gap_ev": {"mean": 5.637, "standard_error": 0.031, "cells": 4}, "mean_coordination": {"mean": 5.753, "standard_error": 0.094, "cells": 6}, "mean_bond_length_angstrom": {"mean": 2.094, "standard_error": 0.012, "cells": 6}, "formation_energy_ev_per_atom": {"mean": -3.53, "standard_error": 0.007, "cells": 6}, "reuss_lower_bound_on_youngs_modulus_gpa": 103.353, "neighbours": {"Al": {"O": {"number": 4.488, "median_distance_angstrom": 1.798}}, "Hf": {"O": {"number": 6.28, "median_distance_angstrom": 2.105}}, "O": {"Al": {"number": 0.942, "median_distance_angstrom": 1.798}, "Hf": {"number": 1.945, "median_distance_angstrom": 2.105}, "Sr": {"number": 0.48, "median_distance_angstrom": 2.628}}, "Sr": {"O": {"number": 7.32, "median_distance_angstrom": 2.628}}}, "spectrum": {"note": "Near and below the gap it includes the defect states that so fast a quench leaves.", "photon_energy_ev": [4.6, 5.1, 5.6, 6.1, 6.6, 7.1, 7.6, 8.1, 8.6], "epsilon_2": [0.0, 0.002, 0.03, 0.202, 0.746, 1.616, 2.702, 3.632, 4.102]}, "notes_on_the_results": {"remarks": ["HSE06's highest filled and lowest empty levels at Γ, which may be a defect's, lie 5.14, 5.31, 5.24, 5.43 eV apart in the cells. It puts the six levels on each side of the gap 1.12 eV further apart, on average, than r²SCAN does.", "Tauc's line is fitted to the cells' mean r²SCAN spectrum of independent electrons, raised by that much, where α is 30,000 to 200,000 cm⁻¹. α first reaches 10,000 cm⁻¹ at 5.85 eV and 100,000 cm⁻¹ at 6.60 eV.", "The cells' own indices are 1.931, 1.904, 1.933, 1.874, and those cells' mean density is 6.932 g/cm³."]}, "run_times": ["melt and quench on the learned potential PET-MAD-S 1.6 (with VASP's single points, to correct its pressure), 6 runs (97 to 103 atoms): 6,100 to 6,640 s each on 4 vCPUs (AMD EPYC).", "r²SCAN+rVV10 relaxation in VASP, 6 runs (97 to 103 atoms): 295 to 788 s each on 16 vCPUs (AMD EPYC, Intel Xeon).", "r²SCAN response to a field in VASP, 4 runs (98 to 103 atoms): 686 to 1,016 s each on 16 vCPUs (AMD EPYC, Intel Xeon).", "r²SCAN+rVV10 force constants in VASP, 4 runs (98 to 103 atoms): 465 to 1,024 s each on 16 vCPUs (AMD EPYC, Intel Xeon).", "r²SCAN+rVV10 elastic constants in VASP, 6 runs (97 to 103 atoms): 842 to 1,842 s each on 16 vCPUs (AMD EPYC, Intel Xeon).", "HSE06 levels in VASP, 4 runs (98 to 103 atoms): 140 to 196 s each on 16 vCPUs (AMD EPYC, Intel Xeon).", "r²SCAN optical spectrum in VASP, 4 runs (98 to 103 atoms): 536 to 745 s each on 16 vCPUs (Intel Xeon)."]}